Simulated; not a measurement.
{"formula": "ZrSbSe4", "space_group": "C2/m", "property": "orbital make-up of the electronic states", "method": {"name": "r²SCAN+rVV10, with Löwdin's projections of the states", "program": "our DFT code", "known_error": "In our tests on 61 crystals, our DFT code and VASP agreed within 0.05 eV on a centre and 1 point on a share nine times in ten, but another choice of orbitals often changes a share by 10 to 60% of itself, and typically moves a centre by 0.1 eV, or by 0.3 for an early metal's d and 0.7 for a metal's p."}, "notes": ["Our DFT code projects the states on free atoms' orbitals, made orthogonal by Löwdin's method, and our own script averages over energy, so counts and shares are approximate.", "A shell's centre is the mean energy of the middle 80% of its filled states, over all its element's atoms, and its marks are the means around their 10% and 90% points. Its count includes its share of the bonds, so a formally empty shell has one too.", "Energies are from the Fermi level, and states are counted down to −17 eV. A shell may have gaps between its marks, so its centre is a mean and needn't be a level. Weight in a distant band can pull a mark far out, and the centre too.", "Densities of states are of both spins, and are converged to about 5%, except beside narrow peaks and in dips. Those at the Fermi level are averaged over about 0.1 eV, so beside a steep edge they take in its tail.", "The rest of the states lies in shells that aren't named, such as most elements' outer s, or in no orbital, as between the atoms. Most metals' empty p shells aren't projected on, so their neighbours' counts and shares take in part of that weight.", "These states are calculated without spin–orbit coupling, which would split Sb 5p and Se 4p."], "values": {"filled_shells": {"Zr 4d": {"electrons_per_atom": 2.6, "centre_eV": null, "lower_mark_eV": null, "upper_mark_eV": -1.0}, "Sb 5s": {"electrons_per_atom": 1.7, "centre_eV": -9.23, "lower_mark_eV": -14.0, "upper_mark_eV": -2.6}, "Sb 5p": {"electrons_per_atom": 2.5, "centre_eV": null, "lower_mark_eV": null, "upper_mark_eV": -2.6}, "Se 4p": {"electrons_per_atom": 4.5, "centre_eV": -2.51, "lower_mark_eV": -4.8, "upper_mark_eV": -0.9}}, "states_at_the_fermi_level_per_eV_per_atom": 0.35, "mean_states_per_eV_per_atom_in_ranges_from_the_fermi_level": {"−1.5 to 0 eV": 0.61, "−0.3 to 0 eV": 0.26, "0 to 0.3 eV": 0.38, "0 to 1.5 eV": 0.16}, "shares_at_the_fermi_level_percent": {"Se 4p": 57, "Zr 4d": 21, "Sb 5s": 17, "Sb 5p": 2, "the rest": 2}, "states_at_the_fermi_level_per_eV_per_atom_of_its_element": {"Zr 4d": 0.45, "Sb 5s": 0.37, "Sb 5p": 0.037, "Se 4p": 0.3}}, "structure": {"cell": {"a": 12.607, "b": 3.807, "c": 6.781, "beta": 99.13}, "sites": [["Zr", "2a", 0, 0, 0], ["Sb", "2d", 0, 0.5, 0.5], ["Se", "4i", 0.1278, 0, 0.3607], ["Se", "4i", 0.3753, 0, 0.128]], "relaxed_in": "r²SCAN+rVV10", "starting_structure": "a calculated one from the Alexandria database"}, "ground_state": {"method": "r²SCAN+rVV10", "program": "our DFT code", "energy_above_hull_meV_per_atom": 69, "magnetic_order": "none"}, "notes_on_the_results": {"notes": ["Part of Zr 4d lies far down, among the s bands, which pull its lower mark down to −9.5 eV, and can pull its centre too, which comes out at −3.03 eV, so neither is given as a value.", "Part of Sb 5p lies far down, among the s bands, which pull its lower mark down to −13.0 eV, and can pull its centre too, which comes out at −5.18 eV, so neither is given as a value.", "Within 1.5 eV of the Fermi level the density of states, per eV and atom and averaged over about 0.1 eV, is highest (1.11) at −1.25 eV. Within 1.5 eV of the Fermi level it is lowest (0.010) at +0.85 eV."]}, "run_times": {"this_property": ["Our DFT code, r²SCAN+rVV10 single point with density of states (6 atoms, 600 k-points, 3,240-point k-mesh for the density of states): 44 s on 16 vCPUs (AMD EPYC)."]}}